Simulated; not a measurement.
{"formula": "Ca6HfO8", "space_group": "Fm-3m", "property": "doping limits", "method": {"name": "r²SCAN supercells of the charged native defects, at one k-point, corrected for their size, and set against HSE06's band edges", "program": "VASP 6.6.1, with our DFT code for the band edges and the permittivity, and pydefect 0.10.1 for the correction", "known_error": "Where two crystals' limits differed by 0.75 eV or more, the one with the lower value had reached the higher measured carrier density in 26 of 26 p-type pairs, mostly against three oxides, and 36 of 47 n-type ones, and in wide gaps the limits can be too hopeful by 0.7 eV or more."}, "notes": ["The limits are from vacancies of Ca, Hf and O; interstitial Ca, Hf and O; the antisites O on Ca, O on Hf, Ca on O, Hf on O, Hf on Ca and Ca on Hf. Net charges are in brackets, with any spin. With its electrons paired, each is taken at its usual charges, or, if it has none, at growing charges of both signs, up to one that is too great for it, and beyond 4 only as far as its ions' full charges lead. Unpaired electrons are tried where one of those states has a level for them. A listed state needn't be the defect's stable one anywhere in the gap, and at a high charge may include carriers that the host traps beside it. The supercell has 60 atoms, and its images lie 9.5 Å apart. There, at one mean-value k-point, away from Γ, VASP relaxed 87 defect structures with PBEsol, and then, with r²SCAN, each defect's best at each charge that it held. A relaxation stops, often at its first step in the second functional, once it is predicted to gain under 4 meV more in the first or 8 meV in the second, and that gain is counted. One that runs out of steps may have up to 50 meV left. The size correction (after Kumagai and Oba) uses a static permittivity of 12.4.", "A limit is the Fermi level at which the first of these native defects costs nothing, and says nothing of whether a dopant dissolves or is shallow.", "The remaining notes are on the crystal's structure and ground state.", "The gap in r²SCAN is typically 20 to 30% too narrow, by our tests."], "caution": "Some of these results are doubtful; see the notes after them.", "values": {"host_band_gap_eV": 5.85, "p_type_limit_above_valence_band_eV": 1.7, "n_type_limit_below_conduction_band_eV": 0.25, "growth_for_these_limits": "the best for each doping"}, "structure": {"cell": {"a": 9.529}, "sites": [["Ca", "24d", 0, 0.25, 0.25], ["Hf", "4a", 0, 0, 0], ["O", "8c", 0.25, 0.25, 0.25], ["O", "24e", 0.2202, 0, 0]], "relaxed_in": "r²SCAN", "starting_structure": "a calculated one from the Materials Project"}, "ground_state": {"method": "r²SCAN", "program": "our DFT code", "energy_above_hull_meV_per_atom": 12, "magnetic_order": "none"}, "notes_on_the_results": {"notes": ["Aligned by the mean electrostatic potential, HSE06's valence-band top lies 0.72 eV below r²SCAN's, and its conduction-band bottom 0.39 eV above r²SCAN's, whose gap is 4.73 eV with the supercell's settings. These values leave out spin–orbit coupling, which narrows the ground state's gap by 0.04 eV. HSE06 can make a gap this wide too narrow, and both limits too hopeful. In our tests the limits were up to 0.7 eV too hopeful in main-group oxides and nitrides, and the gaps fell shortest in salts, while those of titanates and a tantalate were about right. The chemical potentials are bounded by the crystal's competing phases, calculated in our DFT code with r²SCAN at 0 K, and by O₂ at 1000 K and 1 bar, with free energies from CODATA and the NIST-JANAF tables. Any lower form of its own formula is ignored. These energies put the crystal 12 meV per atom above its competing phases of other formulas, which is within the functional's error, so it is taken as level with them, which narrows the chemical potentials' range or fixes them.", "p-type limit: 1.70 eV, counted from the valence-band top into the gap. With the Fermi level there, interstitial Ca (2+) costs nothing. This is with chemical potentials, counted from the elements at 0 K, of −5.34 eV for Ca, −9.63 eV for Hf and −1.10 eV for O, in equilibrium with O₂ gas at 1000 K and 1 bar, solid CaO from the Materials Project and solid CaHfO₃ from the Materials Project.", "In that growth, with the Fermi level at the valence-band top, the formation energies, in the order in which the donors would pin it, are −3.40 eV for interstitial Ca (2+), −3.04 eV for Hf on Ca (2+), −3.57 eV for interstitial Hf (4+), −2.24 eV for Ca on O (4+), −0.87 eV for the O vacancy (2+), −1.55 eV for Hf on O (6+), −0.60 eV for Ca on O (3+, spin 1/2), 0.22 eV for Hf on O (5+, spin 1/2), 0.42 eV for interstitial Hf (3+, spin 1/2), 2.32 eV for Hf on O (4+), 2.56 eV for Ca on O (2+), 1.88 eV for the O vacancy (+, spin 1/2), 1.99 eV for Hf on Ca (+, spin 1/2), 6.00 eV for Hf on O (3+, spin 1/2), 2.08 eV for interstitial Ca (+, spin 1/2), 10.11 eV for Hf on O (2+, spin 1), 6.36 eV for O on Hf (+, spin 3/2), 8.01 eV for Ca on O (+, spin 1/2) and 14.34 eV for Hf on O (+, spin 3/2). Interstitial Ca (2+) has 6 O at 2.52 to 2.55 Å.", "n-type limit: 0.25 eV, counted from the conduction-band bottom into the gap. With the Fermi level there, the Ca vacancy (2−) costs nothing. By HSE06's edges that is too near the edge to tell whether n-type doping is hindered. This is with chemical potentials, counted from the elements at 0 K, of −0.52 eV for Ca, 0.00 eV for Hf and −5.92 eV for O, in equilibrium with elemental Hf, solid CaO from the Materials Project and solid CaHfO₃ from the Materials Project.", "In that growth, with the Fermi level at the conduction-band bottom, the formation energies, in the order in which the acceptors would pin it, are −0.49 eV for the Ca vacancy (2−), 0.13 eV for Ca on Hf (2−), 2.23 eV for the Hf vacancy (4−), 3.81 eV for O on Ca (4−), 7.20 eV for O on Hf (6−), 2.56 eV for interstitial O (2−), 5.18 eV for Hf on O (4−), 7.91 eV for O on Hf (5−, spin 1/2), 4.85 eV for Hf on O (3−, spin 1/2), 4.96 eV for O on Ca (3−, spin 1/2), 5.15 eV for the Hf vacancy (3−, spin 1/2), 8.16 eV for O on Hf (4−), 4.25 eV for Hf on O (2−), 6.24 eV for O on Ca (2−), 12.53 eV for Ca on O (4−), 10.98 eV for O on Hf (3−, spin 1/2), 11.69 eV for Ca on O (3−, spin 1/2), 4.07 eV for the Ca vacancy (−, spin 1/2), 4.33 eV for interstitial O (−, spin 1/2), 4.34 eV for Ca on Hf (−, spin 1/2), 4.50 eV for Hf on O (−, spin 1/2), 10.56 eV for Ca on O (2−), 14.24 eV for O on Hf (2−, spin 1), 10.42 eV for O on Ca (−, spin 1/2), 10.69 eV for Ca on O (−, spin 1/2) and 17.87 eV for O on Hf (−, spin 3/2). Where a defect costs more at a greater charge, by these energies it never takes that charge with the Fermi level in the gap. Around the Ca vacancy (2−), its 6 nearest O (at first 2.39 Å away) move about 0.15 Å outwards.", "O on Ca (2+), O on Ca (+) and O on Hf (2+) are left out, since each doesn't hold that charge here, and takes electrons from the valence band or from distant atoms. Whether a defect holds a charge was tested only in PBEsol or r²SCAN, so a state that is left out might be held with the Fermi level between r²SCAN's band edge and HSE06's. A hole or an electron in a wide orbital that is made of a band's own states is taken to move with that band's edge from r²SCAN to HSE06. The formation energies above include that change, which is 0.39 eV for interstitial Ca (+, spin 1/2), 0.39 eV for Ca on O (+, spin 1/2), 0.39 eV for Ca on O (−, spin 1/2) and 0.39 eV for Hf on O (3−, spin 1/2)."]}, "run_times": {"this_property": ["Our DFT code, r²SCAN single point (15 atoms, 4×4×4 k-mesh): 7 s on 4 vCPUs (AMD EPYC).", "Our DFT code, HSE06 single point (15 atoms, 3×3×3 k-mesh): 24 s on 16 vCPUs (AMD EPYC).", "Our DFT code, r²SCAN single point with band energies (15 atoms, 5×5×5 k-mesh, bands at 4 k-points): 7 s on 4 vCPUs (AMD EPYC).", "Our DFT code, r²SCAN DFPT Γ-point phonons, permittivity and Born charges with their ground state (15 atoms, 4×4×4 k-mesh, further k-points of its own for the field's response): 23 s on 16 vCPUs (AMD EPYC).", "pydefect, finite-size charge corrections, 137 runs: 2 to 4 s each on 4 vCPUs, summing to 5.8 min.", "Its runs, timed or not, include those on the perfect crystal, and any on an element, but not those behind its hull of competing phases."]}}